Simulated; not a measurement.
{"material": "amorphous SiO₂/largely crystalline HfO₂ with an oxide layer of 50% Dy and 50% La", "family": "dipole layers between amorphous silica and largely crystalline hafnia", "design": {"dopant": "La", "codopant": "Dy", "share": 50}, "added_cations_1e14_per_cm2": {"Dy": 3.63, "La": 3.63}, "method": "Learned potentials made this structure. NEP89 quenched the two films, and PET-MAD relaxed them, and then, with every mass set to 25 u, melted the middle of the stack at 5000 K, held it at 3200 K for 4.5 ps, cooled it to 1400 K in 9 ps and then to 100 K, and relaxed it. r²SCAN in our DFT code at 500 eV (PAW, Γ point, dipole correction) then relaxed it for up to 12 steps, towards 0.12 eV/Å. Atoms tagged 0 stayed where the potentials put them, and those tagged 2 moved as one body. The undoped stacks' and crystalline oxides' values were calculated beforehand in our DFT code, with the same PAW files. A threshold shift is the vacuum step of a blank, which is the same stack with a layer of HfO₂, less this stack's. The learned potential is poor for open 4f shells, so it melted Y in place of Dy, and only the DFT relaxation tells the two apart. There Dy is trivalent, with its 4f electrons held in the core, so their levels are left out of the gap.", "check_against_measurements": "This method missed its check: for six elements, differences between mean shifts were 0.32 V off, where 0.25 was allowed and predicting no change gives 0.44. That supports a large change's direction, and not its size. The other quantities are unchecked. Measured with Dy alone, in other stacks: about −0.25 V from a 1 nm cap, of which an unknown share reached the interface (Van Elshocht et al., Journal of Vacuum Science and Technology B 27, 209, 2009).", "limits": "There is no silicon channel, gate metal or fixed charge, and the layer was put at the interface by hand. The potentials have no explicit long-range electrostatics. PET-MAD's energies favour large dipoles more than r²SCAN's do, so it probably exaggerates differences between layers. The slab's free faces can set its gap. The melt's height is fixed by an assumed volume for each oxide, which the added thickness mostly repeats.", "note": "This is one small glass. Its step scatters from glass to glass by 0.6 to 1.2 V, depending on the layer, so only the mean of many is a prediction. A state's shares are as our DFT code divides it among the atoms, and another division would give other shares.", "caution": "Some of these results are doubtful; see the notes after them.", "zero_of_the_shifts": "The blank only adds HfO₂ to HfO₂, which should shift nothing, yet its vacuum step lies 0.26 ± 0.05 V from that of the stack with no layer, for an unknown cause. So the zero of these shifts is unsure by about that much, and those from the blank were mostly more negative than the measured ones.", "threshold_shift_of_all_cells_V": {"mean": -0.479, "standard_error": 0.073, "cells": 128, "mean_from_the_stack_with_no_layer": -0.215}, "r2SCAN": {"vacuum_step_hafnia_less_silica_eV": -1.126, "slab_gap_eV": 4.446, "highest_filled_state_shares": {"Si": 0.0, "O": 0.95, "Hf": 0.05, "Dy": 0.0, "La": 0.0}, "lowest_empty_state_shares": {"Si": 0.0, "O": 0.39, "Hf": 0.6, "Dy": 0.0, "La": 0.01}, "threshold_shift_V": -0.791, "largest_force_left_eV_per_angstrom": 0.095, "dopants": {"Dy": {"effective_coordination_number": 5.29, "oxygen_bond_angstrom": 2.253, "share_of_its_oxygens_on_Si": 0.7, "share_of_its_oxygens_on_Hf": 0.35}, "La": {"effective_coordination_number": 5.97, "oxygen_bond_angstrom": 2.479, "share_of_its_oxygens_on_Si": 0.5, "share_of_its_oxygens_on_Hf": 0.55}}, "Si_O_Si_bridges": 39, "oxygens_on_one_Si": 18, "O_O_bonds": 0}, "structure_from_the_learned_potentials": {"cell_angstrom": [10.5, 10.5, 29.0], "elements": "Si Si O O Si O Si O O O O O Si O O O Si O O O O Si O O Si O O O O O Si O O O O O O Si O O Si O O O Si O O O O O O Si O Si O O O Si O Si Si O Si Si Si Si Si O Si O Si O O O O Hf O Hf O O Hf O O Hf Hf Hf O Hf Hf O Hf O O O O O O O O Hf Hf O O O Hf Hf O Hf O O O O O Hf O O Hf Hf O O O Hf O O O O O Hf O O O Hf Hf O O O O Hf Hf Hf O O O O Dy La Dy O O O Dy La O O Dy O O O O O La La O O", "tags": "11101100101010010100111100111001100011101110011100100000011110100000011022212222111112112111122221212221221222112112221111211121112221221121212111111111111111111111", "positions_angstrom": [[9.184, 3.368, 11.737], [1.664, 10.484, 15.039], [8.618, 4.742, 11.099], [8.092, 8.083, 7.616], [9.388, 1.897, 8.961], [6.659, 9.056, 18.336], [3.524, 4.917, 7.641], [3.116, 3.634, 6.697], [9.718, 9.824, 11.678], [4.098, 6.416, 5.149], [3.084, 1.483, 10.367], [0.769, 2.7, 5.72], [9.136, 9.552, 10.171], [2.774, 8.664, 6.119], [2.64, 6.227, 7.282], [7.823, 1.796, 9.372], [5.498, 5.743, 5.782], [9.929, 2.615, 10.366], [1.29, 6.825, 5.194], [4.812, 10.078, 5.713], [1.29, 6.461, 12.187], [2.703, 5.775, 12.422], [2.478, 9.156, 15.504], [2.829, 1.149, 15.038], [6.309, 0.128, 5.908], [5.06, 5.32, 7.288], [6.619, 6.375, 10.939], [2.76, 4.215, 11.818], [3.256, 4.473, 9.17], [6.863, 2.955, 7.351], [2.055, 2.389, 6.676], [5.148, 1.72, 9.129], [5.894, 5.694, 16.214], [10.346, 6.828, 7.535], [1.585, 2.335, 8.234], [8.13, 5.674, 8.629], [6.381, 0.631, 11.916], [6.188, 9.731, 11.169], [4.823, 9.869, 10.309], [6.619, 6.899, 5.725], [6.475, 1.921, 12.858], [9.749, 0.266, 9.152], [9.906, 8.458, 14.091], [3.594, 10.123, 8.148], [2.75, 7.057, 5.888], [5.343, 3.003, 12.577], [4.157, 6.448, 11.99], [7.506, 9.564, 10.241], [6.418, 1.572, 5.148], [9.166, 7.465, 5.294], [5.948, 8.503, 12.196], [3.431, 10.082, 6.542], [10.021, 4.987, 5.783], [7.791, 7.989, 6.008], [2.642, 0.963, 6.178], [6.151, 4.342, 5.174], [6.517, 0.387, 7.493], [7.033, 6.127, 15.088], [9.482, 8.004, 9.717], [9.949, 9.881, 13.3], [4.028, 0.497, 9.468], [9.66, 3.036, 7.703], [7.419, 5.222, 10.086], [9.029, 7.041, 8.455], [10.364, 6.546, 5.924], [6.956, 3.012, 5.718], [6.589, 1.735, 8.378], [8.534, 3.008, 5.321], [9.867, 3.431, 6.129], [8.013, 2.574, 12.593], [5.727, 6.889, 12.214], [7.341, 9.453, 5.455], [6.266, 7.315, 23.846], [8.659, 9.064, 21.838], [3.459, 0.314, 23.793], [5.823, 4.015, 17.84], [5.937, 2.064, 22.035], [10.076, 0.31, 22.324], [6.266, 0.315, 23.846], [3.409, 9.065, 21.836], [0.452, 7.309, 18.103], [7.538, 0.372, 19.913], [4.674, 3.767, 20.178], [3.53, 2.051, 19.652], [4.761, 1.953, 15.754], [7.41, 9.064, 23.423], [1.225, 6.446, 16.42], [8.761, 2.04, 19.729], [4.824, 7.314, 22.319], [6.403, 3.128, 16.188], [6.23, 0.659, 18.366], [9.543, 9.023, 17.95], [7.573, 7.558, 15.597], [5.937, 5.564, 22.034], [3.408, 2.065, 21.837], [1.017, 0.311, 23.849], [3.408, 5.567, 21.837], [0.483, 0.222, 16.157], [8.707, 3.815, 23.798], [8.591, 5.752, 19.756], [2.162, 5.561, 23.424], [6.266, 3.815, 23.847], [0.687, 9.063, 22.036], [6.889, 5.433, 18.726], [7.411, 5.563, 23.424], [2.162, 2.062, 23.424], [0.275, 3.624, 15.482], [7.411, 2.063, 23.424], [1.016, 3.812, 23.852], [3.457, 3.814, 23.792], [7.308, 7.383, 20.065], [4.804, 0.506, 19.98], [8.658, 2.065, 21.839], [5.784, 7.2, 18.593], [4.267, 7.812, 17.291], [3.458, 7.314, 23.795], [10.074, 7.312, 22.324], [4.825, 3.815, 22.32], [2.365, 0.865, 18.374], [2.171, 3.566, 19.47], [9.559, 3.904, 20.13], [3.262, 5.337, 19.808], [0.686, 5.562, 22.037], [1.604, 6.114, 19.117], [8.896, 0.3, 14.139], [9.55, 5.782, 17.996], [0.686, 2.062, 22.039], [3.311, 9.484, 17.263], [10.475, 3.6, 12.635], [9.854, 7.402, 20.097], [1.018, 7.312, 23.849], [2.163, 9.061, 23.423], [10.074, 3.812, 22.325], [9.992, 2.016, 18.097], [8.707, 7.314, 23.798], [8.708, 0.313, 23.796], [4.877, 0.133, 16.772], [8.357, 9.04, 19.722], [4.826, 0.316, 22.321], [0.479, 0.199, 18.245], [5.937, 9.065, 22.033], [10.042, 0.263, 20.094], [8.658, 5.566, 21.839], [4.681, 2.283, 17.924], [3.632, 5.942, 15.979], [1.936, 3.128, 14.025], [8.476, 9.42, 15.922], [4.55, 7.048, 20.097], [0.964, 0.049, 13.564], [2.651, 5.524, 14.057], [1.623, 3.188, 10.1], [8.504, 2.461, 15.38], [6.412, 4.054, 9.792], [7.691, 0.711, 16.881], [4.636, 3.445, 10.642], [1.647, 8.943, 18.309], [7.112, 2.653, 18.818], [6.165, 6.324, 13.665], [3.634, 3.626, 15.704], [6.248, 1.439, 14.382], [0.674, 4.058, 17.763], [10.497, 6.162, 14.227], [4.203, 5.287, 18.035], [8.268, 5.098, 14.821]]}, "structure_after_r2SCAN": {"cell_angstrom": [10.5, 10.5, 29.0], "elements": "Si Si O O Si O Si O O O O O Si O O O Si O O O O Si O O Si O O O O O Si O O O O O O Si O O Si O O O Si O O O O O O Si O Si O O O Si O Si Si O Si Si Si Si Si O Si O Si O O O O Hf O Hf O O Hf O O Hf Hf Hf O Hf Hf O Hf O O O O O O O O Hf Hf O O O Hf Hf O Hf O O O O O Hf O O Hf Hf O O O Hf O O O O O Hf O O O Hf Hf O O O O Hf Hf Hf O O O O Dy La Dy O O O Dy La O O Dy O O O O O La La O O", "tags": "11101100101010010100111100111001100011101110011100100000011110100000011022212222111112112111122221212221221222112112221111211121112221221121212111111111111111111111", "positions_angstrom": [[9.487, 3.339, 11.586], [2.581, 10.417, 14.57], [8.998, 4.747, 10.965], [8.092, 8.083, 7.616], [9.439, 1.845, 8.875], [7.753, 9.098, 17.821], [3.524, 4.917, 7.641], [3.116, 3.634, 6.697], [10.248, 9.842, 11.462], [4.098, 6.416, 5.149], [3.179, 1.379, 10.421], [0.769, 2.7, 5.72], [9.376, 9.55, 10.109], [2.774, 8.664, 6.119], [2.64, 6.227, 7.282], [7.872, 1.751, 9.317], [5.498, 5.743, 5.782], [10.06, 2.503, 10.248], [1.29, 6.825, 5.194], [4.812, 10.078, 5.713], [1.719, 6.53, 12.093], [3.097, 5.779, 12.288], [3.418, 9.084, 14.966], [3.715, 1.107, 14.607], [6.309, 0.128, 5.908], [5.06, 5.32, 7.288], [7.063, 6.455, 11.04], [3.026, 4.213, 11.719], [3.352, 4.411, 9.166], [6.863, 2.955, 7.351], [2.055, 2.389, 6.676], [5.155, 1.736, 9.109], [6.904, 5.94, 16.185], [10.346, 6.828, 7.535], [1.585, 2.335, 8.234], [8.13, 5.674, 8.629], [6.393, 0.785, 11.716], [6.362, 9.786, 11.126], [5.045, 9.819, 10.175], [6.619, 6.899, 5.725], [6.761, 1.969, 12.743], [9.824, 0.224, 8.984], [10.743, 8.616, 13.909], [3.594, 10.123, 8.148], [2.75, 7.057, 5.888], [5.553, 3.032, 12.697], [4.559, 6.389, 11.825], [7.774, 9.614, 10.375], [6.418, 1.572, 5.148], [9.166, 7.465, 5.294], [6.124, 8.578, 12.187], [3.431, 10.082, 6.542], [10.021, 4.987, 5.783], [7.791, 7.989, 6.008], [2.642, 0.963, 6.178], [6.151, 4.342, 5.174], [6.517, 0.387, 7.493], [7.739, 6.278, 14.813], [9.579, 7.976, 9.685], [10.718, 9.979, 13.028], [4.109, 0.44, 9.468], [9.66, 3.036, 7.703], [7.661, 5.223, 10.151], [9.029, 7.041, 8.455], [10.364, 6.546, 5.924], [6.956, 3.012, 5.718], [6.589, 1.735, 8.378], [8.534, 3.008, 5.321], [9.867, 3.431, 6.129], [8.261, 2.612, 12.383], [6.049, 6.953, 12.199], [7.341, 9.453, 5.455], [7.419, 7.346, 23.443], [9.812, 9.095, 21.436], [4.612, 0.345, 23.39], [6.773, 4.048, 17.624], [7.09, 2.096, 21.632], [11.228, 0.342, 21.921], [7.419, 0.346, 23.443], [4.562, 9.097, 21.433], [1.515, 7.373, 17.828], [8.584, 0.398, 19.503], [5.768, 3.798, 19.755], [4.524, 2.063, 19.305], [5.438, 2.039, 15.533], [8.563, 9.095, 23.02], [2.28, 6.488, 16.185], [9.799, 2.074, 19.324], [5.977, 7.346, 21.916], [7.034, 3.34, 15.78], [7.207, 0.678, 18.0], [10.576, 9.082, 17.567], [8.438, 7.696, 15.055], [7.09, 5.595, 21.631], [4.561, 2.097, 21.434], [2.17, 0.342, 23.446], [4.561, 5.599, 21.434], [1.499, 0.198, 15.768], [9.86, 3.847, 23.395], [9.643, 5.794, 19.368], [3.315, 5.593, 23.021], [7.419, 3.847, 23.445], [1.84, 9.094, 21.633], [7.912, 5.419, 18.47], [8.564, 5.595, 23.021], [3.315, 2.094, 23.021], [0.879, 3.789, 15.238], [8.564, 2.095, 23.021], [2.169, 3.844, 23.449], [4.61, 3.846, 23.389], [8.379, 7.451, 19.604], [5.858, 0.547, 19.65], [9.811, 2.097, 21.437], [6.867, 7.236, 18.097], [5.22, 7.814, 16.897], [4.611, 7.346, 23.392], [11.227, 7.343, 21.921], [5.978, 3.847, 21.917], [3.364, 0.961, 17.984], [3.201, 3.6, 19.24], [10.623, 3.939, 19.693], [4.306, 5.383, 19.44], [1.839, 5.594, 21.634], [2.616, 6.149, 18.852], [9.748, 0.464, 13.879], [10.561, 5.888, 17.591], [1.839, 2.094, 21.636], [4.259, 9.445, 16.742], [10.849, 3.415, 12.41], [10.926, 7.454, 19.728], [2.171, 7.344, 23.446], [3.316, 9.092, 23.02], [11.227, 3.843, 21.922], [11.017, 2.041, 17.711], [9.86, 7.346, 23.396], [9.86, 0.344, 23.394], [5.772, 0.172, 16.458], [9.434, 9.094, 19.339], [5.979, 0.347, 21.918], [1.515, 0.259, 17.84], [7.09, 9.096, 21.63], [11.11, 0.304, 19.707], [9.811, 5.598, 21.436], [5.664, 2.288, 17.617], [4.506, 5.928, 15.609], [2.521, 3.082, 13.869], [9.353, 9.525, 15.65], [5.663, 7.042, 19.637], [1.783, 0.081, 13.141], [3.164, 5.482, 13.886], [1.758, 3.069, 10.157], [9.175, 2.605, 14.993], [6.61, 4.067, 9.998], [8.589, 0.867, 16.489], [4.801, 3.386, 10.667], [2.697, 9.01, 17.936], [8.14, 2.668, 18.407], [6.428, 6.415, 13.711], [4.1, 3.61, 15.584], [6.878, 1.363, 14.211], [1.731, 4.1, 17.459], [11.116, 6.272, 14.184], [5.062, 5.19, 17.616], [8.855, 5.203, 14.359]]}, "notes_on_the_results": {"known_limit": "Where our DFT code holds a lanthanide's 4f shell in the core, it uses pslibrary's PAW files with an added f projector. That projector was set by agreement with VASP, so a repeat in VASP isn't wholly independent. "}, "run_times": ["melt and quench of 2 cells with the learned potential PET-MAD, 64 runs (164 atoms): 2,774 to 5,912 s each on 4 vCPUs (AMD EPYC, Intel Xeon).", "r²SCAN relaxation in our DFT code, 128 runs (164 atoms): 111 to 2,070 s each on 16 vCPUs (AMD EPYC, Intel Xeon).", "HSE06 single point in our DFT code, 4 runs (164 atoms): 469 to 1,177 s each on 16 vCPUs (AMD EPYC, Intel Xeon)."]}